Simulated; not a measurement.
{"formula": "Tl3SbS4", "space_group": "P-1", "property": "orbital make-up of the electronic states", "method": {"name": "r²SCAN+rVV10, with Löwdin's projections of the states", "program": "our DFT code", "known_error": "In our tests on 61 crystals, our DFT code and VASP agreed within 0.05 eV on a centre and 1 point on a share nine times in ten, but another choice of orbitals often changes a share by 10 to 60% of itself, and typically moves a centre by 0.1 eV, or by 0.3 for an early metal's d and 0.7 for a metal's p."}, "notes": ["Our DFT code projects the states on free atoms' orbitals, made orthogonal by Löwdin's method, and our own script averages over energy, so counts and shares are approximate.", "A shell's centre is the mean energy of the middle 80% of its filled states, over all its element's atoms, and its marks are the means around their 10% and 90% points. Its count includes its share of the bonds, so a formally empty shell has one too.", "Energies are from the valence-band top, and states are counted down to −17 eV. A shell may have gaps between its marks, so its centre is a mean and needn't be a level. Weight in a distant band can pull a mark far out, and the centre too.", "The shares of the highest filled and the lowest empty state are means over any states that are degenerate with them. Those within 0.3 eV can differ, since a flatter band nearby can outweigh that state.", "The rest of the states lies in shells that aren't named, such as most elements' outer s, or in no orbital, as between the atoms.", "These states are calculated without spin–orbit coupling, which would split Sb 5p and Tl 6p.", "The remaining notes are on the crystal's structure and ground state.", "A measured crystal that otherwise matches it is reported with a distortion to a lower symmetry, which the calculated one lacks.", "The gap in r²SCAN+rVV10 is typically 20 to 30% too narrow, by our tests."], "values": {"filled_shells": {"Tl 6s": {"electrons_per_atom": 1.9, "centre_eV": -4.04, "lower_mark_eV": -5.8, "upper_mark_eV": -0.6}, "Tl 6p": {"electrons_per_atom": 1.0, "centre_eV": null, "lower_mark_eV": null, "upper_mark_eV": -1.0}, "Sb 5s": {"electrons_per_atom": 1.3, "centre_eV": -10.64, "lower_mark_eV": -14.2, "upper_mark_eV": -7.5}, "Sb 5p": {"electrons_per_atom": 2.5, "centre_eV": null, "lower_mark_eV": null, "upper_mark_eV": -3.0}, "S 3p": {"electrons_per_atom": 4.6, "centre_eV": -2.09, "lower_mark_eV": -5.3, "upper_mark_eV": -0.6}}, "shares_within_0.3_eV_of_the_valence_band_top_percent": {"S 3p": 68, "Tl 6s": 24, "Tl 6p": 4, "Sb 5p": 1, "the rest": 2}, "shares_within_0.3_eV_of_the_conduction_band_bottom_percent": {"S 3p": 40, "Tl 6p": 28, "Sb 5s": 21, "Tl 6s": 2, "Sb 5p": 1, "the rest": 8}, "shares_of_the_highest_filled_state_percent": {"S 3p": 68, "Tl 6s": 26, "Tl 6p": 3, "Sb 5p": 1, "the rest": 2}, "shares_of_the_lowest_empty_state_percent": {"Tl 6p": 36, "S 3p": 33, "Sb 5s": 19, "Tl 6s": 1, "the rest": 9}}, "structure": {"cell": {"a": 6.261, "b": 6.353, "c": 11.623, "alpha": 94.55, "beta": 98.6, "gamma": 103.88}, "sites": [["Tl", "2i", 0.0409, 0.0566, 0.2875], ["Tl", "2i", 0.2281, 0.7766, 0.006], ["Tl", "2i", 0.291, 0.7611, 0.4867], ["Sb", "2i", 0.442, 0.4784, 0.7567], ["S", "2i", 0.1866, 0.5456, 0.2289], ["S", "2i", 0.2444, 0.3135, 0.5683], ["S", "2i", 0.2816, 0.2978, 0.9037], ["S", "2i", 0.4433, 0.8485, 0.7732]], "relaxed_in": "r²SCAN+rVV10", "starting_structure": "a measured one from the Crystallography Open Database"}, "ground_state": {"method": "r²SCAN+rVV10", "program": "our DFT code", "energy_above_hull_meV_per_atom": 0, "magnetic_order": "none"}, "notes_on_the_results": {"notes": ["Part of Tl 6p lies far down, among the s bands, which pull its lower mark down to −12.8 eV, and can pull its centre too, which comes out at −4.13 eV, so neither is given as a value.", "Part of Sb 5p lies far down, among the s bands, which pull its lower mark down to −12.5 eV, and can pull its centre too, which comes out at −6.07 eV, so neither is given as a value.", "The remaining notes are on the crystal's structure and ground state.", "The crystal's relaxation began in space group P1 with 16 atoms in the primitive cell, and ended within 0.03 Å of the higher symmetry of space group P-1."]}, "run_times": {"this_property": ["Our DFT code, r²SCAN+rVV10 single point with density of states (16 atoms, 60 k-points, 450-point k-mesh for the density of states): 1.8 min on 16 vCPUs (AMD EPYC)."]}}